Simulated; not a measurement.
{"formula": "HfTiCoNi", "space_group": "F-43m", "property": "optical response and colour of a metal", "method": {"name": "r²SCAN", "program": "dft", "known_error": "In our tests on 21 metals, its reflectance near 633 nm missed the measured one by 4 percentage points in the median, but by 19 to 28 in copper, TiN and AuAl₂, and in an earlier test by 38 in VN."}, "notes": ["The spectrum is that of independent particles, without local fields or spin–orbit coupling. The free electrons' damping isn't calculated, but taken as 0.1 eV. The transitions between bands are smeared by 0.1 eV, and their lifetimes, which would smooth peaks and dips, are left out.", "A reflectance is a flat surface's at normal incidence, and the colour is that of its mirror reflection in daylight. They and ε are means over polarisations. The film is free-standing and has that mean ε, and the sunlight is AM1.5G. The sphere is far smaller than the wavelength, and a value for a range is a mean over photon energy. The dip is the lowest clear local minimum from 390 to 750 nm, and its place is only rough.", "These are the figures of the magnetic order that is given, and can change much with that order. The plasma energy and colour can be far off if the moments are false.", "The lowest plasmon is taken as the first energy at which ε₁ rises through zero with an ε₂ under 2, or under 5 if that zero is sharp. The strongest peak of energy loss can lie far higher. Over 8 eV ε₁ often grazes zero, so the plasmon can be many eV wide, and another zero could have counted. Its energy hasn't been tested against measurement.", "The remaining notes are on the crystal's structure and ground state.", "r²SCAN puts the magnetic metals Cr, Fe and Co too low in energy beside many of their compounds, so one that has been made can seem unstable, most of all where that element is among its competing phases.", "r²SCAN can give a metal moments that are too large, or that the real one lacks, and can choose the wrong order."], "values": {"unscreened_plasma_energy_of_free_electrons_eV": 4.34, "lowest_plasmon_eV": 14.75, "interband_onset_eV": null, "reflectance_percent": {"450 nm": 43, "550 nm": 45, "633 nm": 46, "650 nm": 47}, "permittivity_at_633_nm": {"ε1": 1.9, "ε2": 14}, "dip_in_reflectance": {"wavelength_nm": 480, "reflectance_percent": 43}, "interband_ε2": {"0.5 eV": 66, "0.75 eV": 47, "1 eV": 30, "1.25 eV": 23, "1.5 eV": 17, "2 eV": 14, "3 eV": 15, "5 eV": 14}, "colour_CIELAB": {"L*": 73, "a*": 0, "b*": 1, "C*": 1}, "sunlight_absorbed_by_an_opaque_piece_percent": 45, "daylight_through_a_10_nm_film_percent": 30, "absorption_of_a_small_sphere_in_water_um2_per_um3": {"400 to 700 nm": 14, "700 to 1350 nm": 6.9}, "mean_interband_ε2_from_800_to_2500_nm": 35}, "structure": {"cell": {"a": 6.17}, "sites": [["Hf", "4a", 0, 0, 0], ["Ti", "4b", 0.5, 0.5, 0.5], ["Co", "4c", 0.25, 0.25, 0.25], ["Ni", "4d", 0.75, 0.75, 0.75]], "relaxed_in": "r²SCAN", "starting_structure": "a calculated one from the Alexandria database"}, "ground_state": {"method": "r²SCAN", "program": "dft", "energy_above_hull_meV_per_atom": 112, "magnetic_order": "ferrimagnetic"}, "notes_on_the_results": {"notes": ["The mean ε₁ first rises through zero at 1.72 eV, but with an ε₂ of 16 that is too damped to count as a plasmon. The lowest zero that is sharp, or has little loss, is the plasmon at 14.75 eV.", "Up to 8 eV, the mean ε₂ of the transitions between bands has a local peak of 14 at 5.1 eV. It is already over 1 at 0.3 eV, the lowest energy that is looked at, so no onset is given. A clear window, in which it stays under 1 just above the plasmon, is looked for only where the plasmon lies under 5 eV.", "Between 0.5 and 5 eV, a small sphere of it in water absorbs with its most prominent peak at 4.56 eV, where its cross-section for each volume is 43 μm² per μm³ and ε is −0.37 + 10i. The sphere's plasmon needs ε₁ near −3.5 and a small ε₂."]}, "run_times": {"this_property": ["r²SCAN single point with independent-particle optics (4 atoms, 15×15×15 k-mesh, 76 bands, k·p interpolation between the k-points, spin-polarised): 2.5 min on 4 vCPUs (Intel Xeon)."]}}